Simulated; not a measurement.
{"formula": "Ba8InSn2", "space_group": "Immm", "property": "plasma frequency and Fermi velocity", "method": {"name": "r²SCAN", "program": "The DFT code and BoltzTraP2 26.3.1", "known_error": "In our tests on 28 metals, its plasma frequencies missed the measured ones by 13% in the median and were mostly too high, most of all in the magnets Fe and FeSn, at 1.7 and 2.6 times the measured."}, "notes": ["BoltzTraP2 interpolated the bands from 192 irreducible k-points. The sums over the Fermi surface are at 300 K, without spin–orbit coupling. The plasma frequency is Drude's, unscreened. All electrons are taken to have one mean free path λ, which isn't calculated. Correlations that make electrons heavier are left out.", "These are the figures of the magnetic order that is given, and can change much with that order."], "caution": "The crystal's structure or ground state is in some doubt; see the notes after the results.", "values": {"plasma_frequency_eV": 1.32, "rms_fermi_velocity_1e5_m_per_s": 2.74, "resistivity_times_mean_free_path_1e-16_ohm_m2": 83.2, "lowest_plasma_frequency_eV": 0.83, "highest_plasma_frequency_eV": 1.92, "resistivity_times_mean_free_path_along_best_axis_1e-16_ohm_m2": 42.3, "resistivity_times_mean_free_path_along_worst_axis_1e-16_ohm_m2": 182, "spin_polarisation_of_current_percent": 25}, "structure": {"cell": {"a": 5.783, "b": 9.767, "c": 17.281}, "sites": [["Ba", "4g", 0, 0.3171, 0], ["Ba", "4i", 0, 0, 0.1432], ["Ba", "8l", 0, 0.222, 0.3425], ["In", "2b", 0, 0.5, 0.5], ["Sn", "4j", 0.5, 0, 0.3098]], "relaxed_in": "r²SCAN", "starting_structure": "a calculated one from the Alexandria database"}, "ground_state": {"method": "r²SCAN", "program": "dft", "energy_above_hull_meV_per_atom": 97, "magnetic_order": "ferromagnetic", "kind_of_order_is_decided_in_this_method": false}, "notes_on_the_results": {"notes": ["The plasma frequency is 1.92 eV along b, 0.94 along a and 0.83 along c, with a root mean square of 1.32.", "The resistivity times λ is 42.3 × 10⁻¹⁶ Ω m² along b, 144 along a and 182 along c, with a harmonic mean of 83.2.", "The mean plasma frequency is 1.05 eV for the majority spin and 0.81 eV for the minority spin, which add in squares. In these sums the two spins have 0.26 and 0.13 states per eV and atom, with root-mean-square velocities of 2.67 and 2.87 × 10⁵ m/s. With one relaxation time, the current's spin polarisation is 25%, in favour of the majority spin.", "The remaining notes are on the crystal's structure and ground state.", "The magnetic order is undecided, since the lowest states are too close to rank with confidence. DFT often gives a metal weak moments that the real one lacks, so this one's may not be real."]}, "run_times": {"this_property": ["r²SCAN single point with band energies, 5 runs (11 atoms, 192 k-points, spin-polarised): from 40 s (bands at 31 k-points) to 1.8 min (bands at 320 k-points) on 16 vCPUs (Intel Xeon), summing to 5.6 min.", "BoltzTraP2, band interpolation and Boltzmann transport, 3 runs (11 atoms, 15 bands): from 4 s (31 irreducible k-points) to 4 s (192 irreducible k-points) on 4 vCPUs (AMD EPYC), summing to 12 s.", "Together these used 90 vCPU-minutes."]}}